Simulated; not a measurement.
{"formula": "Zr8C4O", "space_group": "P-4m2", "property": "orbital make-up of the electronic states", "method": {"name": "r²SCAN, with Löwdin's projections of the states", "program": "our DFT code", "known_error": "In our tests on 61 crystals, our DFT code and VASP agreed within 0.05 eV on a centre and 1 point on a share nine times in ten, but another choice of orbitals often changes a share by 10 to 60% of itself, and typically moves a centre by 0.1 eV, or by 0.3 for an early metal's d and 0.7 for a metal's p."}, "notes": ["Our DFT code projects the states on free atoms' orbitals, made orthogonal by Löwdin's method, and our own script averages over energy, so counts and shares are approximate.", "A shell's centre is the mean energy of the middle 80% of its filled states, over all its element's atoms, and its marks are the means around their 10% and 90% points. Its count includes its share of the bonds, so a formally empty shell has one too.", "What a shell has below the lowest energy that is counted, as in the 2s bands of N, O and F, is left out, so its count can be short.", "Energies are from the Fermi level, and states are counted down to −12 eV. A shell may have gaps between its marks, so its centre is a mean and needn't be a level. Weight in a distant band can pull a mark far out, and the centre too.", "Densities of states are of both spins, and are converged to about 5%, except beside narrow peaks and in dips. Those at the Fermi level are averaged over about 0.1 eV, so beside a steep edge they take in its tail.", "The rest of the states lies in shells that aren't named, such as most elements' outer s, or in no orbital, as between the atoms. Most metals' empty p shells aren't projected on, so their neighbours' counts and shares take in part of that weight."], "values": {"filled_shells": {"Zr 4d": {"electrons_per_atom": 2.8, "centre_eV": -2.39, "lower_mark_eV": -7.2, "upper_mark_eV": -0.4}, "C 2p": {"electrons_per_atom": 3.3, "centre_eV": -3.22, "lower_mark_eV": -4.5, "upper_mark_eV": -1.8}, "O 2p": {"electrons_per_atom": 4.9, "centre_eV": -6.53, "lower_mark_eV": -7.2, "upper_mark_eV": -5.3}}, "states_at_the_fermi_level_per_eV_per_atom": 0.42, "mean_states_per_eV_per_atom_in_ranges_from_the_fermi_level": {"−1.5 to 0 eV": 0.58, "−0.3 to 0 eV": 0.45, "0 to 0.3 eV": 0.47, "0 to 1.5 eV": 0.5}, "shares_at_the_fermi_level_percent": {"Zr 4d": 85, "C 2p": 8, "O 2p": 2, "the rest": 5}, "states_at_the_fermi_level_per_eV_per_atom_of_its_element": {"Zr 4d": 0.59, "C 2p": 0.11, "O 2p": 0.085}}, "structure": {"cell": {"a": 4.634, "c": 9.59}, "sites": [["Zr", "2e", 0, 0, 0.2422], ["Zr", "2f", 0.5, 0.5, 0.2612], ["Zr", "2g", 0, 0.5, 0.0141], ["Zr", "2g", 0, 0.5, 0.487], ["C", "1a", 0, 0, 0], ["C", "1c", 0.5, 0.5, 0.5], ["C", "2g", 0, 0.5, 0.2442], ["O", "1b", 0.5, 0.5, 0]], "relaxed_in": "r²SCAN", "starting_structure": "a calculated one, made by putting other elements into a structure from the Materials Project or the Crystallography Open Database and relaxing it with the learned potential PET-OMat"}, "ground_state": {"method": "r²SCAN", "program": "our DFT code", "energy_above_hull_meV_per_atom": 73, "magnetic_order": "none"}, "notes_on_the_results": {"notes": ["Within 1.5 eV of the Fermi level the density of states, per eV and atom and averaged over about 0.1 eV, is highest (0.73) at −0.75 eV. Within 1.5 eV of the Fermi level it is lowest (0.39) at +0.75 eV."]}, "run_times": {"this_property": ["Our DFT code, r²SCAN single point with density of states (13 atoms, 256 k-points, 1,372-point k-mesh for the density of states): 29 s on 16 vCPUs (AMD EPYC)."]}}